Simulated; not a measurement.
{"formula": "Sc4CoRh3", "space_group": "P4/mmm", "property": "optical response and colour of a metal", "method": {"name": "r²SCAN", "program": "dft", "known_error": "In our tests on 21 metals, its reflectance near 633 nm missed the measured one by 4 percentage points in the median, but by 19 to 28 in copper, TiN and AuAl₂, and in an earlier test by 38 in VN."}, "notes": ["The spectrum is that of independent particles, without local fields or spin–orbit coupling. The free electrons' damping isn't calculated, but taken as 0.1 eV. The transitions between bands are smeared by 0.1 eV, and their lifetimes, which would smooth peaks and dips, are left out.", "A reflectance is a flat surface's at normal incidence, and the colour is that of its mirror reflection in daylight. They and ε are means over polarisations. The film is free-standing and has that mean ε, and the sunlight is AM1.5G. The sphere is far smaller than the wavelength, and a value for a range is a mean over photon energy. The dip is the lowest clear local minimum from 390 to 750 nm, and its place is only rough.", "These are the figures of the magnetic order that is given, and can change much with that order. The plasma energy and colour can be far off if the moments are false.", "The lowest plasmon is taken as the first energy at which ε₁ rises through zero with an ε₂ under 2, or under 5 if that zero is sharp. The strongest peak of energy loss can lie far higher. Over 8 eV ε₁ often grazes zero, so the plasmon can be many eV wide, and another zero could have counted. Its energy hasn't been tested against measurement.", "The remaining notes are on the crystal's structure and ground state.", "r²SCAN can give a metal moments that are too large, or that the real one lacks, and can choose the wrong order."], "caution": "The crystal's structure or ground state is in some doubt; see the notes after the results.", "structure": {"cell": {"a": 3.192, "c": 12.792}, "sites": [["Sc", "2g", 0, 0, 0.1203], ["Sc", "2g", 0, 0, 0.3734], ["Co", "1c", 0.5, 0.5, 0], ["Rh", "1d", 0.5, 0.5, 0.5], ["Rh", "2h", 0.5, 0.5, 0.2483]], "relaxed_in": "r²SCAN", "starting_structure": "a guess, made by putting other elements into another crystal's structure, and relaxing or resizing it with learned potentials"}, "values": {"unscreened_plasma_energy_of_free_electrons_eV": 3.81, "least_unscreened_plasma_energy_over_polarisations_eV": 3.66, "polarisation_of_plasmon_and_onset": "along c", "lowest_plasmon_eV": 11.47, "interband_onset_eV": null, "reflectance_percent": {"450 nm": 36, "550 nm": 41, "633 nm": 52, "650 nm": 54}, "permittivity_at_633_nm": {"ε1": -3.5, "ε2": 12}, "dip_in_reflectance": {"wavelength_nm": 430, "reflectance_percent": 35}, "interband_ε2": {"0.5 eV": 91, "0.75 eV": 50, "1 eV": 36, "1.25 eV": 25, "1.5 eV": 19, "2 eV": 11, "3 eV": 9.6, "5 eV": 13}, "plasmonic_quality_−ε1/ε2_at_633_nm": 0.3, "colour_CIELAB": {"L*": 71, "a*": 5, "b*": 7, "C*": 9}, "sunlight_absorbed_by_an_opaque_piece_percent": 43, "daylight_through_a_10_nm_film_percent": 40, "width_of_hyperbolic_range_eV": 0.0, "absorption_of_a_small_sphere_in_water_um2_per_um3": {"400 to 700 nm": 19, "700 to 1350 nm": 6.1}, "mean_interband_ε2_from_800_to_2500_nm": 40}, "ground_state": {"method": "r²SCAN", "program": "dft", "energy_above_hull_meV_per_atom": 0, "magnetic_order": "ferromagnetic", "kind_of_order_is_decided_in_this_method": false}, "notes_on_the_results": {"notes": ["The free electrons' plasma energy is 3.81 eV (3.7 across c and 4.1 along c). The plasmon is given for light polarised along c, where the crystal conducts best. That polarisation's ε₁ first rises through zero at 2.44 eV, but with an ε₂ of 9.8 that is too damped to count as a plasmon. The lowest zero that is sharp, or has little loss, is the plasmon at 11.47 eV.", "Up to 8 eV, the mean ε₂ of the transitions between bands has a local peak of 20 at 4.5 eV. For light polarised along c, the ε₂ of the transitions between bands is already over 1 at 0.3 eV, the lowest energy that is looked at, so no onset is given. A clear window, in which it stays under 1 just above the plasmon, is looked for only where the plasmon lies under 5 eV.", "At 633 nm, depending on the polarisation, it reflects 50% across c and 56% along c, a contrast of 6 points.", "The absorption of a small sphere of it in water has no strong, clear peak between 0.5 and 5 eV. The sphere's plasmon needs ε₁ near −3.5 and a small ε₂.", "From 2.16 eV to 2.44 eV, ε₁ is negative for one polarisation and positive for another. But to count as hyperbolic it has to be larger in size than ε₂ in both, and no such range is 0.05 eV wide. Within that stretch it comes nearest at 2.24 eV, where ε is 1.3 + 9.1i across c and −1.7 + 11i along c.", "The remaining notes are on the crystal's structure and ground state.", "The magnetic order is undecided, since the lowest states are too close to rank with confidence."]}, "run_times": {"this_property": ["r²SCAN single point with independent-particle optics (8 atoms, 968 k-points, 484-point k-mesh for the optics, 138 bands, k·p interpolation between the k-points, spin-polarised): 52 s on 16 vCPUs (AMD EPYC)."]}}